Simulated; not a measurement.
{"material": "HfO2 with Gd on 12.5% of the cation sites and F on 6.25% of the anion sites, stress-free", "series": ["Fluorite oxides with 4 Gd on cation sites and 4 F on anion sites, in a cell of 32 formula units, stress-free: the host changes", "HfO2 with 4 X on cation sites and 4 F on anion sites, in a cell of 32 formula units, stress-free: the element X changes", "HfO2 with n Gd on cation sites and n F on anion sites, in a cell of 32 formula units, stress-free: the number n changes"], "method": "Plane-wave PAW DFT in our DFT code, with static nuclei, in a neutral periodic cell of 32 formula units, Hf28Gd4O60F4. Structures were searched with the learned potential PET-MAD, which also proposed the steps, and relaxed on r²SCAN+rVV10's forces at the k-point (¼, ¼, ¼). Values in r²SCAN, PBEsol and LDA are each relaxed again in that functional, on its own lattice, and HSE06's are single points on the r²SCAN+rVV10 structures. Energies, gaps and charges are taken on four k-points that include Γ, after a search for lower electronic states, which also tries spin in the main method, and in the others if the gap is narrow. A gap is between the last filled and the first empty level there, a defect's included. The smooth cutoff is centred at 570 eV, or 510 eV in HSE06. The cell's edges are free and its angles held. The polar phase's long axis is a, its polar and spacer layers alternate along b, and its polar axis is c. Space groups are those of the pure oxides. The starting state was tested for a plateau by relaxing its atoms further, towards 0.001 eV/Å, and then its cell if they moved, and any fall of over 0.5 meV per formula unit was kept. The reversed states and any minimum on a route weren't tested so. The cations are in one fixed quasi-random arrangement. The 4f shell of Gd is held in the core. Coordinations are Hoppe's effective ones, with their weighted bond lengths. The dopants' and vacancies' sites aren't searched again in the reversed state, so it can differ in energy. Uniform reversal is a climbing elastic band on which the rows of anions along c are held in step, as is the ions' net shift along a and b. The atoms are otherwise free. A barrier is its top over the starting state. That top wasn't tested for a second unstable direction, so a lower way may lie beside it. The polarisation is half the charge that a reversal moves along c, by Berry phases. Those phases, and the images' and the reversed state's energies, are at (¼, ¼, ¼). The steepest slope is the field along c at which the band's own path would run downhill throughout. Nothing is relaxed in a field, so it only estimates the intrinsic coercive field. Real films switch by nuclei and moving walls, at lower fields. The free path holds no atoms, and its barrier depends on the cell's size. It was searched with PET-MAD, on which its way between the saddles rests. The other methods have only the saddle that is highest in the main one.", "known_errors": ["The checks against measurements give mean differences, for r²SCAN+rVV10 unless another method is named. Our marks were set beforehand. A value's is in brackets, and changes between compositions or stresses have to be within 50% of their size, with 80% going the right way.", "The polarisation by the tetragonal route, against spontaneous ones inferred from Y-doped HfO2 films: 12% off on 3 values (mark 20%). This met our marks.", "That polarisation, against √3 times the remanent one of (111) HfO2 films with Ce, Y or Zr: 2.1 times as large on 5 values (mark 20%); the changes are 46% off; 2 of 2 go the right way. This missed our marks. A remanent value counts only the part of a film that is polar and switches.", "The steepest slope of a uniform reversal's energy against its polarisation, on the route where it's least, against the coercive fields along c of (111) HfO2 films with Ce, Y or Zr: 7.7 times as large on 5 values (mark 50%). This missed our marks. Films switch by nuclei and moving walls.", "Barriers have no measured values. Other dopants weren't checked, nor the effects of vacancies or strain.", "VASP's r²SCAN+rVV10 differs by 4% on 22 barriers (of 74 meV per formula unit on average).", "In undoped crystals, on 24 barriers (of 106 meV per formula unit on average), the differences from the RPA are 5% for r²SCAN+rVV10, 7% for r²SCAN, 5% for PBEsol, 9% for LDA and 12% for HSE06.", "The free path is searched twice, the second time harder, and the lower sound one is kept. ", "Our DFT code warns that the Berry phases' mesh is coarse, but 2×2×4 k-points changed 15 polarisations by 0.3% at most.", "Another quasi-random arrangement of the dopants changed 48 uniform barriers by 11% on average, and 37 meV per formula unit at most."], "starting_state": {"r²SCAN+rVV10": {"a_b_c_A": [5.269, 5.074, 5.112], "volume_per_cation_site_A3": 34.17, "by_element": {"Gd": {"coordination": 6.9, "bond_A": 2.298, "bader_charge_e": 2.22}, "Hf": {"coordination": 6.7, "bond_A": 2.132, "bader_charge_e": 2.73}, "O": {"coordination": 3.4, "bond_A": 2.14, "bader_charge_e": -1.37}, "F": {"coordination": 2.8, "bond_A": 2.22, "bader_charge_e": -0.82}}, "mean_anion_shifts_from_fluorite_A": {"tetragonal_along_a": 0.338, "polar_along_c": 0.279, "antipolar_along_c": 0.282}}, "gap_eV": {"r²SCAN+rVV10": 4.88, "HSE06": 6.05}}, "uniform_reversal": {"by the tetragonal structure": {"motion": "The threefold oxygens go back through their fluorite sites, and the same layers end polar.", "barrier_meV_per_formula_unit": {"r²SCAN+rVV10": 84.7, "r²SCAN": 83.9, "PBEsol": 78.0, "LDA": 75.4, "HSE06": 79.8}, "polarisation_uC_per_cm2": {"r²SCAN+rVV10": 47.8, "r²SCAN": 46.2, "PBEsol": 48.0, "LDA": 49.9}, "steepest_slope_as_a_field_there_and_back_MV_per_cm": {"r²SCAN+rVV10": [18.4, 13.9], "r²SCAN": [17.8, 13.5], "PBEsol": [17.1, 13.4], "LDA": [16.3, 13.8]}, "reversed_state's_energy_meV_per_formula_unit": {"r²SCAN+rVV10": 31.7, "r²SCAN": 29.9, "PBEsol": 29.2, "LDA": 32.3}, "r²SCAN+rVV10": {"band": "It began as a straight one by the undistorted tetragonal structure, since a band by way of the relaxed tetragonal minimum was higher.", "anions'_mean_travel_against_the_cations_A": 0.557, "effective_charge_of_an_anion_over_that_travel_e": -1.83, "images": {"charge_switched_uC_per_cm2": [0.0, 6.0, 11.9, 18.2, 26.5, 37.9, 47.3, 56.0, 66.9, 76.4, 83.7, 89.9, 95.7], "energy_meV_per_formula_unit": [0.0, 7.9, 27.5, 52.0, 74.8, 84.7, 80.1, 82.5, 81.9, 73.8, 55.9, 38.6, 31.7], "largest_force_left_eV_per_A": 0.08}}, "top": {"r²SCAN+rVV10": {"a_b_c_A": [5.238, 5.112, 5.101], "volume_per_cation_site_A3": 34.15, "by_element": {"Gd": {"coordination": 7.4, "bond_A": 2.314, "bader_charge_e": 2.22}, "Hf": {"coordination": 6.4, "bond_A": 2.13, "bader_charge_e": 2.74}, "O": {"coordination": 3.3, "bond_A": 2.144, "bader_charge_e": -1.37}, "F": {"coordination": 2.7, "bond_A": 2.209, "bader_charge_e": -0.82}}, "mean_anion_shifts_from_fluorite_A": {"tetragonal_along_a": 0.27, "polar_along_c": 0.054, "antipolar_along_c": 0.05}}, "gap_eV": {"r²SCAN+rVV10": 5.08, "HSE06": 6.25}}}, "with the layers changing roles": {"motion": "The spacer layers turn polar as the polar ones turn into spacers. Halfway is the Pbcn structure, or the tetragonal one where the antipolar shift vanishes.", "barrier_meV_per_formula_unit": {"r²SCAN+rVV10": 114.1, "r²SCAN": 89.6, "PBEsol": 108.6, "LDA": 153.0, "HSE06": 80.8}, "HSE06_along_the_band": {"about": "The r²SCAN+rVV10 top is image 9, where the start is 0. HSE06 was run on each inner image whose r²SCAN+rVV10 energy over the start is positive and exceeds 80% of HSE06's at that top, and its highest counts as its top. Its own path wasn't relaxed.", "energy_by_image_meV_per_formula_unit": {"2": 40.8, "3": 60.4, "4": 54.8, "5": 43.1, "6": 31.7, "7": 42.4, "8": 59.0, "9": 72.1, "10": 80.8, "11": 73.1, "the band's end": 72.2}}, "another_way": "In r²SCAN+rVV10 this band keeps an antipolar shift halfway, as the Pbcn structure does. A second band to the same state, begun by the tetragonal structure, has a barrier of 107.1 meV per formula unit. So this route's other values aren't for the lowest way to that state.", "polarisation_uC_per_cm2": {"r²SCAN+rVV10": 49.0, "r²SCAN": 46.9, "PBEsol": 49.0, "LDA": 51.3}, "steepest_slope_as_a_field_there_and_back_MV_per_cm": {"r²SCAN+rVV10": [19.8, 9.1], "r²SCAN": [16.3, 11.1], "PBEsol": [18.7, 8.0], "LDA": [23.4, 12.0]}, "reversed_state's_energy_meV_per_formula_unit": {"r²SCAN+rVV10": 71.1, "r²SCAN": 69.8, "PBEsol": 71.5, "LDA": 74.6}, "antipolar_shift_near_halfway_A": {"r²SCAN+rVV10": 0.38, "r²SCAN": 0.4, "PBEsol": 0.39, "LDA": 0.37}, "r²SCAN+rVV10": {"anions'_mean_travel_against_the_cations_A": 0.556, "effective_charge_of_an_anion_over_that_travel_e": -1.88, "images": {"charge_switched_uC_per_cm2": [0.0, 9.4, 20.4, 31.1, 40.7, 45.6, 49.0, 52.9, 57.9, 63.6, 76.3, 88.3, 98.1], "energy_meV_per_formula_unit": [0.0, 17.2, 61.9, 96.9, 107.4, 104.5, 100.9, 104.0, 111.0, 114.0, 104.5, 82.4, 71.1], "largest_force_left_eV_per_A": 0.05}}, "top": {"r²SCAN+rVV10": {"a_b_c_A": [5.54, 5.062, 5.162], "volume_per_cation_site_A3": 36.19, "by_element": {"Gd": {"coordination": 6.4, "bond_A": 2.288, "bader_charge_e": 2.22}, "Hf": {"coordination": 5.8, "bond_A": 2.087, "bader_charge_e": 2.73}, "O": {"coordination": 2.9, "bond_A": 2.099, "bader_charge_e": -1.37}, "F": {"coordination": 2.6, "bond_A": 2.2, "bader_charge_e": -0.82}}, "mean_anion_shifts_from_fluorite_A": {"tetragonal_along_a": 0.473, "polar_along_c": -0.091, "antipolar_along_c": 0.316}}, "gap_eV": {"r²SCAN+rVV10": 5.29, "HSE06": 6.46}}}, "across the cation planes": {"motion": "The threefold oxygens go on through a plane of cations, by the Pbcm structure. That moves charge the opposite way to the other two routes.", "barrier_meV_per_formula_unit": {"r²SCAN+rVV10": 150.3, "r²SCAN": 160.2, "PBEsol": 152.4, "LDA": 151.9, "HSE06": 176.8}, "polarisation_uC_per_cm2": {"r²SCAN+rVV10": 63.3, "r²SCAN": 64.3, "PBEsol": 63.4, "LDA": 63.5}, "steepest_slope_as_a_field_there_and_back_MV_per_cm": {"r²SCAN+rVV10": [16.6, 16.0], "r²SCAN": [17.4, 16.9], "PBEsol": [17.6, 17.2], "LDA": [18.6, 17.9]}, "reversed_state's_energy_meV_per_formula_unit": {"r²SCAN+rVV10": 12.7, "r²SCAN": 12.4, "PBEsol": 11.5, "LDA": 12.4}, "r²SCAN+rVV10": {"anions'_mean_travel_against_the_cations_A": 0.714, "effective_charge_of_an_anion_over_that_travel_e": -1.89, "images": {"charge_switched_uC_per_cm2": [0.0, 7.2, 16.8, 29.9, 45.9, 63.5, 80.6, 96.2, 109.3, 119.4, 126.7], "energy_meV_per_formula_unit": [0.0, 9.3, 38.1, 84.3, 130.6, 150.1, 134.0, 94.5, 50.4, 21.6, 12.7], "largest_force_left_eV_per_A": 0.04}}, "top": {"r²SCAN+rVV10": {"a_b_c_A": [5.297, 5.015, 5.051], "volume_per_cation_site_A3": 33.55, "by_element": {"Gd": {"coordination": 6.8, "bond_A": 2.304, "bader_charge_e": 2.21}, "Hf": {"coordination": 6.1, "bond_A": 2.109, "bader_charge_e": 2.72}, "O": {"coordination": 3.1, "bond_A": 2.111, "bader_charge_e": -1.36}, "F": {"coordination": 2.3, "bond_A": 2.193, "bader_charge_e": -0.82}}, "mean_anion_shifts_from_fluorite_A": {"tetragonal_along_a": 0.366, "polar_along_c": 0.633, "antipolar_along_c": 0.633}}, "gap_eV": {"r²SCAN+rVV10": 4.69, "HSE06": 5.77}}}}, "easiest_uniform_route": {"r²SCAN+rVV10": "by the tetragonal structure", "r²SCAN": "by the tetragonal structure", "PBEsol": "by the tetragonal structure", "LDA": "by the tetragonal structure", "HSE06": "by the tetragonal structure or with the layers changing roles (within 2 meV)", "note": "r²SCAN+rVV10 counts the second band with the layers changing roles. The other methods have only the first bands."}, "lowest_free_path_found": {"search": "PET-MAD relaxed 14 paths, towards 3 reversed states. The one that was kept, by its r²SCAN+rVV10 top, began as the route across the cation planes, taken by single rows of oxygen. It has 2 high summits in PET-MAD, of which r²SCAN+rVV10 refined 1. No path began from the second, lower band with the layers changing roles, which might have led to a lower one.", "barrier_meV_per_formula_unit": {"r²SCAN+rVV10": 59.8, "r²SCAN": 62.9, "PBEsol": 58.6, "LDA": 59.3, "HSE06": 67.5}, "PET-MAD": {"deepest_well_on_the_way_under_both_polar_states_meV_per_formula_unit": 10}, "r²SCAN+rVV10": {"barrier_eV_per_cell": 1.91, "barrier_over_the_lowest_uniform_one": 0.71, "rows_of_oxygen_at_the_top": {"under a fifth of the way": 0, "on their way": 2, "over four fifths of the way": 6}}, "top": {"r²SCAN+rVV10": {"a_b_c_A": [5.268, 5.054, 5.106], "volume_per_cation_site_A3": 33.99, "by_element": {"Gd": {"coordination": 6.9, "bond_A": 2.292, "bader_charge_e": 2.21}, "Hf": {"coordination": 6.6, "bond_A": 2.13, "bader_charge_e": 2.73}, "O": {"coordination": 3.3, "bond_A": 2.135, "bader_charge_e": -1.36}, "F": {"coordination": 2.8, "bond_A": 2.229, "bader_charge_e": -0.82}}, "mean_anion_shifts_from_fluorite_A": {"tetragonal_along_a": 0.316, "polar_along_c": 0.872, "antipolar_along_c": 0.865}}, "gap_eV": {"r²SCAN+rVV10": 4.83, "HSE06": 5.98}}}, "changes": {"from": "HfO2, stress-free", "the barrier to uniform reversal by the tetragonal structure, in meV per formula unit": {"r²SCAN+rVV10": -0.9, "r²SCAN": -0.7, "PBEsol": -1.8, "LDA": -3.5, "HSE06": -0.4, "methods_agree_on_the_sign": "too close to tell"}, "the barrier to uniform reversal with the layers changing roles, in meV per formula unit": {"r²SCAN+rVV10": 21.3, "r²SCAN": 24.1, "PBEsol": 18.3, "LDA": 18.4, "HSE06": 28.8, "methods_agree_on_the_sign": "yes"}, "the barrier to uniform reversal across the cation planes, in meV per formula unit": {"r²SCAN+rVV10": -17.4, "r²SCAN": -21.8, "PBEsol": -18.1, "LDA": -14.3, "HSE06": -23.3, "methods_agree_on_the_sign": "yes"}, "the barrier on the lowest free path found, in meV per formula unit": {"r²SCAN+rVV10": -1.1, "r²SCAN": -2.5, "PBEsol": -1.4, "LDA": -0.4, "methods_agree_on_the_sign": "too close to tell"}, "the polarisation that reverses by the tetragonal structure, in μC/cm²": {"r²SCAN+rVV10": -6.1, "r²SCAN": -6.0, "PBEsol": -6.4, "LDA": -7.0, "methods_agree_on_the_sign": "yes"}, "the polarisation that reverses across the cation planes, in μC/cm²": {"r²SCAN+rVV10": -4.9, "r²SCAN": -5.0, "PBEsol": -4.3, "LDA": -3.9, "methods_agree_on_the_sign": "yes"}}, "r²SCAN+rVV10_structure_at_the_top_by_the_tetragonal_structure": {"cell_A": [[10.476, 0.0, 0.0], [0.0, 10.223, 0.0], [0.0, 0.0, 10.203]], "fractional_positions": {"Gd": "0.9957 0.9965 0.0225; 0.2387 0.4980 0.2760; 0.4977 0.5039 0.5163; 0.5010 0.7564 0.7736", "Hf": "0.0035 0.9894 0.5189; 0.9996 0.2397 0.2790; 0.9981 0.2439 0.7597; 0.0122 0.5032 0.0057; 0.9980 0.4906 0.5208; 0.9918 0.7400 0.2629; 0.9952 0.7378 0.7542; 0.2452 0.9952 0.2768; 0.2554 0.0230 0.7699; 0.2367 0.2416 0.0165; 0.2581 0.2460 0.5127; 0.2532 0.5070 0.7674; 0.2554 0.7445 0.0341; 0.2462 0.7356 0.5151; 0.5004 0.0145 0.0180; 0.5137 0.0093 0.5077; 0.5049 0.2544 0.2662; 0.4998 0.2582 0.7682; 0.5053 0.5169 0.0107; 0.4991 0.7623 0.2665; 0.7447 0.0105 0.2553; 0.7446 0.9961 0.7538; 0.7573 0.2380 0.9968; 0.7550 0.2517 0.5102; 0.7313 0.5192 0.2673; 0.7436 0.5007 0.7570; 0.7653 0.7412 0.0023; 0.7506 0.7519 0.5089", "O": "0.1505 0.1211 0.1478; 0.1020 0.1143 0.3913; 0.1526 0.1285 0.6376; 0.1139 0.1315 0.8849; 0.0782 0.3652 0.1450; 0.1359 0.3622 0.4115; 0.0963 0.3827 0.6606; 0.1643 0.3929 0.9095; 0.1376 0.6216 0.1321; 0.0953 0.6270 0.3988; 0.1375 0.6214 0.6400; 0.1085 0.6372 0.8875; 0.1064 0.8621 0.1556; 0.1579 0.8780 0.4082; 0.0977 0.8784 0.6579; 0.3975 0.1437 0.1324; 0.3557 0.1179 0.3909; 0.4038 0.1115 0.6462; 0.3518 0.1494 0.8845; 0.3888 0.3600 0.3884; 0.3456 0.3610 0.6530; 0.4156 0.3916 0.8896; 0.3986 0.6367 0.1370; 0.3531 0.6388 0.3873; 0.3745 0.6278 0.6448; 0.3527 0.6304 0.8996; 0.3487 0.8773 0.1556; 0.4090 0.8741 0.4104; 0.3912 0.9021 0.9004; 0.6467 0.1483 0.1402; 0.6068 0.1335 0.3866; 0.6543 0.1301 0.6365; 0.6029 0.1311 0.8901; 0.5722 0.4091 0.1624; 0.6529 0.3764 0.3915; 0.6089 0.3752 0.6542; 0.6610 0.3793 0.9018; 0.6469 0.6522 0.1431; 0.6080 0.6397 0.3848; 0.6514 0.6311 0.6411; 0.6218 0.6241 0.8965; 0.5883 0.9075 0.1565; 0.6600 0.8872 0.3918; 0.6025 0.8881 0.6357; 0.6584 0.8823 0.9003; 0.8870 0.1385 0.1462; 0.8524 0.1163 0.3943; 0.9038 0.1182 0.6391; 0.8500 0.1100 0.8814; 0.8970 0.3680 0.3918; 0.8535 0.3679 0.6457; 0.9166 0.3474 0.9111; 0.8932 0.6130 0.1406; 0.8485 0.6194 0.3915; 0.8917 0.6167 0.6385; 0.8628 0.5990 0.8904; 0.8424 0.8685 0.1492; 0.9102 0.8603 0.4004; 0.8495 0.8686 0.6430; 0.9059 0.8445 0.8937", "F": "0.1607 0.8830 0.8995; 0.3384 0.3782 0.1273; 0.3351 0.8728 0.6517; 0.8149 0.3772 0.1421"}}, "run_times": ["tighter r²SCAN+rVV10 relaxations of the phases in our DFT code, 15 runs (96 atoms): 69 to 315 s each on 8 vCPUs (AMD EPYC 9755, Intel Xeon 6975P-C, Intel Xeon Platinum 8488C).", "one route's r²SCAN+rVV10 relaxations and elastic bands in our DFT code, with starts and steps from PET-MAD, 5 runs (96 atoms): 1,015 to 2,106 s each on 8 vCPUs (AMD EPYC 9755, Intel Xeon 6975P-C).", "a search for paths with PET-MAD, and its r²SCAN+rVV10 saddles in our DFT code, 2 runs (96 atoms): 1,465 to 2,407 s each on 16 vCPUs (AMD EPYC 9755, Intel Xeon Platinum 8488C).", "r²SCAN+rVV10 single points in our DFT code, with a search for lower electronic states and Bader charges (96 atoms): 2,299 s on 8 vCPUs (AMD EPYC 9755).", "the phases, bands and saddle relaxed again in r²SCAN, in our DFT code, with steps from PET-MAD (96 atoms): 2,651 s on 8 vCPUs (AMD EPYC 9755).", "tighter r²SCAN relaxations of the phases in our DFT code (96 atoms): 471 s on 8 vCPUs (AMD EPYC 9755).", "r²SCAN single points in our DFT code, with a search for lower electronic states (96 atoms): 1,205 s on 8 vCPUs (AMD EPYC 9755).", "the phases, bands and saddle relaxed again in PBEsol, in our DFT code, with steps from PET-MAD (96 atoms): 1,793 s on 8 vCPUs (AMD EPYC 9755).", "tighter PBEsol relaxations of the phases in our DFT code (96 atoms): 255 s on 8 vCPUs (AMD EPYC 9755).", "PBEsol single points in our DFT code, with a search for lower electronic states (96 atoms): 711 s on 8 vCPUs (AMD EPYC 9755).", "the phases, bands and saddle relaxed again in LDA, in our DFT code, with steps from PET-MAD (96 atoms): 2,156 s on 8 vCPUs (AMD EPYC 9755).", "tighter LDA relaxations of the phases in our DFT code (96 atoms): 205 s on 8 vCPUs (AMD EPYC 9755).", "LDA single points in our DFT code, with a search for lower electronic states (96 atoms): 561 s on 8 vCPUs (AMD EPYC 9755).", "HSE06 single points in our DFT code, with a search for lower electronic states, 3 runs (96 atoms): 16 to 96 s each on one H100.", "r²SCAN+rVV10 single points in our DFT code, with a search for lower electronic states and Berry phases (96 atoms): 3,107 s on 8 vCPUs (AMD EPYC 9755).", "r²SCAN single points in our DFT code, with a search for lower electronic states and Berry phases (96 atoms): 2,856 s on 8 vCPUs (AMD EPYC 9755).", "PBEsol single points in our DFT code, with a search for lower electronic states and Berry phases (96 atoms): 2,219 s on 8 vCPUs (AMD EPYC 9755).", "LDA single points in our DFT code, with a search for lower electronic states and Berry phases (96 atoms): 2,053 s on 8 vCPUs (AMD EPYC 9755).", "r²SCAN+rVV10 single points in our DFT code, with a search for lower electronic states, 3 runs (96 atoms): 230 to 449 s each on 8 vCPUs (AMD EPYC 9755)."]}